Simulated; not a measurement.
{"formula": "Ce3AgSiS7", "space_group": "P6_3", "property": "lattice thermal conductivity", "of": {"temperature_K": 300}, "method": {"name": "the phonons' Boltzmann equation with three-phonon, four-phonon and isotope scattering but none by spins, and wave-like tunnelling between branches, on forces from r²SCAN", "program": "The DFT code, phono3py 4.13 and FourPhonon 1.3, with our own scripts for the force constants", "known_error": "In our test of r²SCAN near 300 K on 44 crystals that are bonded in three dimensions, it lay typically 13% above single crystals' measured values and 50% above polycrystals', and one in ten was off by a factor of 2. None of those was a metal or a magnet, or held hydrogen."}, "notes": ["The crystal is taken as perfectly ordered, and any mixing of its elements on one kind of site, as in a solid solution, would usually lower the conductivity, and greatly if their masses differ widely.", "The conductivity is a mean over directions, for the perfect lattice as it is at 0 K, whether or not that survives to this temperature.", "The force constants were fitted to the forces in 56 randomly displaced supercells, with Born charges found by perturbation theory with PBEsol+U, on the crystal as relaxed in that, with a U of 4 eV on Ce.", "The strongest bonds set the cubic forces' share, which says little of a loosely held atom.", "The carriers' medians are weighted by the heat that each mode carries, and that of the free path needn't be the product of the other two. These medians follow whichever modes still carry the heat, so more scattering can raise them.", "The carriers' speed along a direction is only its part that way, and the figures that name no direction are of the mean.", "Branches are counted from the lowest at each wavevector.", "The phonons' mesh has 275 wavevectors, and a listed mode's share of the heat is that of all its equivalent wavevectors together. The modes nearest Γ also stand for the longer waves that the mesh misses, so their shares, and those of the lowest frequencies, depend on the mesh.", "Tunnelling between branches is in the conductivity, and is left out of the shares of the heat and of the medians.", "The heat capacity and the diffusivity too are the vibrations' alone.", "Wavevectors q are in the reciprocal axes of the conventional cell.", "The remaining notes are on the crystal's structure and ground state.", "r²SCAN leaves the 4f electron of trivalent Ce at the Fermi level, which can make an insulator a metal. A partly filled 4f shell has several states in r²SCAN, and a calculation can end in one that is up to 0.1 eV per atom above the lowest.", "r²SCAN can choose the wrong magnetic order, or give one to a crystal that really has none."], "caution": "Some of these results are doubtful; see the notes after them.", "values": {"conductivity_W_per_m_K": 1.9, "conductivity_by_axis_W_per_m_K": {"a": 1.4, "b": 1.4, "c": 2.8}, "isotopically_pure_conductivity_W_per_m_K": 1.9, "conductivity_in_100_nm_grains_W_per_m_K": 1.4, "conductivity_by_axis_within_one_100_nm_grain_W_per_m_K": {"a": 0.98, "b": 0.98, "c": 2.2}, "frequency_below_which_heat_is_carried_in_100_nm_grains_cm-1": {"50%": 45, "90%": 99}, "percent_of_heat_by_the_lowest_three_branches_in_100_nm_grains": 55, "lattice_thermal_diffusivity_mm2_per_s": 1.1, "isochoric_heat_capacity_MJ_per_m3_K": 1.66, "heat_carriers": {"median_free_path_nm": 29, "median_speed_km_per_s": 2.3, "median_lifetime_ps": 13, "percent_of_heat_capacity_that_carries_half_the_heat": 0.77}, "heat_carriers_along_the_best_direction": {"median_speed_km_per_s": 1.7, "median_lifetime_ps": 9.4, "percent_of_heat_capacity_that_carries_half_the_heat": 0.87}, "heat_carriers_along_the_worst_direction": {"median_speed_km_per_s": 1.7, "median_lifetime_ps": 15, "percent_of_heat_capacity_that_carries_half_the_heat": 0.21}, "frequency_below_which_heat_is_carried_cm-1": {"50%": 42, "90%": 95}, "percent_of_heat_by_frequency_cm-1": {"0 to 20": 14, "20 to 40": 33, "40 to 60": 29, "60 to 80": 10, "80 to 100": 7, "100 to 120": 2, "over 120": 5}, "percent_of_heat_by_branch": {"1": 24, "2": 26, "3": 10, "4": 15, "5": 4, "6": 2, "7 to 72": 20}, "modes_that_carry_the_most_heat": [{"branch": 4, "at": "q = (1/5, 0, 1/11)", "equivalent_wavevectors": 12, "frequency_cm-1": 44, "speed_km_per_s": 3.9, "lifetime_ps": 15, "percent_of_heat": 7.2}, {"branch": 2, "at": "q = (1/5, 0, 1/11)", "equivalent_wavevectors": 12, "frequency_cm-1": 24, "speed_km_per_s": 2.5, "lifetime_ps": 29, "percent_of_heat": 5.8}, {"branch": 2, "at": "q = (1/5, 0, 0)", "equivalent_wavevectors": 6, "frequency_cm-1": 20, "speed_km_per_s": 2.5, "lifetime_ps": 38, "percent_of_heat": 5.0}, {"branch": 1, "at": "q = (1/5, 0, 0)", "equivalent_wavevectors": 6, "frequency_cm-1": 19, "speed_km_per_s": 2.3, "lifetime_ps": 44, "percent_of_heat": 4.7}, {"branch": 1, "at": "q = (1/5, 0, 1/11)", "equivalent_wavevectors": 12, "frequency_cm-1": 23, "speed_km_per_s": 2.4, "lifetime_ps": 22, "percent_of_heat": 4.2}, {"branch": 4, "at": "q = (1/5, 0, 0)", "equivalent_wavevectors": 6, "frequency_cm-1": 37, "speed_km_per_s": 2.9, "lifetime_ps": 24, "percent_of_heat": 4.0}, {"branch": 3, "at": "q = (0, 0, 1/11)", "equivalent_wavevectors": 2, "frequency_cm-1": 25, "speed_km_per_s": 4.7, "lifetime_ps": 29, "percent_of_heat": 2.9}, {"branch": 1, "at": "q = (0, 0, 1/11)", "equivalent_wavevectors": 2, "frequency_cm-1": 13, "speed_km_per_s": 2.5, "lifetime_ps": 86, "percent_of_heat": 2.5}], "heat_capacity_weighted_anharmonic_linewidth_percent_of_frequency": 2.2, "cubic_forces_at_classical_thermal_displacements_percent_of_harmonic": 18, "four_phonon_percent_of_heat_carrying_phonons_scattering": 9, "tunnelling_percent_of_conductivity": 12}, "structure": {"cell": {"a": 10.39, "c": 5.79}, "sites": [["Ag", "2a", 0, 0, 0], ["Ce", "6c", 0.1239, 0.3599, 0.4527], ["Si", "2b", "1/3", "2/3", 0.8638], ["S", "2b", "1/3", "2/3", 0.2274], ["S", "6c", 0.0894, 0.2655, 0.9676], ["S", "6c", 0.117, 0.5913, 0.7221]], "relaxed_in": "r²SCAN", "starting_structure": "a calculated one from the Materials Project"}, "ground_state": {"method": "r²SCAN", "program": "dft", "energy_above_hull_meV_per_atom": 0, "magnetic_order": "antiferromagnetic", "kind_of_order_is_decided_in_this_method": false}, "notes_on_the_results": {"notes": ["The forces are those of the antiferromagnetic state that was calculated, at 0 K. Its spins then have less symmetry than the crystal, so the fit averages the force constants over their domains, and misses the harmonic forces by 0.8%. Heat that the spins carry is left out, and so is their scattering of phonons. That scattering would lower the lattice's part, above all where the spins are disordered. In our test at 300 K, MnF₂, MnO and MnTe, and NiO and Fe₂O₃ with a U, came out at 0.7 to 1.4 times their measured conductivities, but Cr₂O₃ at 3.4 times.", "The conductivity would be 14% higher without four-phonon scattering, and unchanged in the relaxation-time approximation.", "Our own correction for the longest sound waves, which phono3py's mesh samples poorly, gives 13% of the conductivity.", "The grains' walls are taken to scatter every phonon. The conductivity in grains includes 0.22 W/(m K) of tunnelling, which was calculated again with the walls' scattering added to the modes' widths. The values by axis within one grain include tunnelling.", "Tunnelling isn't calculated again for the mean values without four-phonon scattering and with one isotope of each element, but is held at 0.22 W/(m K).", "By the fitted force constants, the lowest optical mode at Γ is 33 cm⁻¹, moving the atoms mostly along c, with 83% of its kinetic energy on Ag and 12% on Ce; and the lowest mode of the waves that double the cell, at M, is 29 cm⁻¹, moving the atoms mostly along c, with 93% of its kinetic energy on Ag. Under 40 cm⁻¹ the fit can be off by tens of cm⁻¹, and can hide a weak instability. A mode can be low because its atoms are heavy, so these shares needn't show which atom is held most loosely.", "The fitted force constants give no imaginary phonon.", "Its harmonic spectrum, by frozen waves, isn't settled, since with the k-points and the smearing of the runs for the forces, and no atom moved, a moment ended 2.0 μB from its value in the relaxed crystal. So its stability isn't known, and the same may have spoilt the numbers here.", "The remaining notes are on the crystal's structure and ground state.", "The magnetic order is undecided, since the lowest states are too close to rank with confidence.", "Beside the open 4f shell of trivalent Ce, the gap in r²SCAN usually opens at the 4f levels, and one of this size was typically a third of HSE06's in our tests."]}, "run_times": {"this_property": ["Drawing of randomly displaced supercells: 3 s on 4 vCPUs (AMD EPYC).", "r²SCAN single point, 61 runs (spin-polarised): from 84 s (72 atoms, 3 k-points) to 42 min (120 atoms, 12 k-points) on 16 vCPUs, summing to 11 h.", "r²SCAN single point, with its SCF unconverged (120 atoms, 2 k-points, spin-polarised): 16 min on 16 vCPUs (AMD EPYC).", "r²SCAN single point, unfinished (120 atoms, 2 k-points, spin-polarised): 5.0 h on 32 vCPUs (Intel Xeon).", "PBEsol+U single point, 2 runs (24 atoms, 36 k-points, spin-polarised): 44 s to 21 min each on 16 vCPUs.", "PBEsol+U single point (24 atoms, 105 k-points, spin-polarised): 6.7 min on 32 vCPUs (Intel Xeon).", "PBEsol+U single point, 2 runs (24 atoms, 12 k-points, spin-polarised, light settings): 1.7 min each on 4 vCPUs (Intel Xeon).", "PBEsol+U search for the lowest filling of the orbitals, 2 runs (24 atoms, spin-polarised, light settings): 8.9 min (9 k-points) and 19 min (12 k-points) on 4 vCPUs (Intel Xeon).", "PBEsol+U relaxation (24 atoms, 36 k-points, spin-polarised, 7 steps): 6.5 min on 16 vCPUs (AMD EPYC).", "PBEsol+U single point with band energies, 3 runs (24 atoms, 105 k-points, spin-polarised): from 2.5 min (bands at 54 k-points) to 2.6 min (bands at 61 k-points) on 16 vCPUs (AMD EPYC), summing to 7.7 min.", "PBEsol+U DFPT permittivity and Born charges with their ground state (24 atoms, 32 k-points, 256-point k-mesh for the field's response in a reduced basis, spin-polarised): 11 min on 32 vCPUs (Intel Xeon).", "phono3py and FourPhonon, phonon Boltzmann transport with three-phonon scattering and randomly sampled four-phonon processes, after a fit of force constants to given forces (24 atoms, 275 three-phonon q-points): 3.3 min on 16 vCPUs (Intel Xeon).", "Together these used 355 vCPU-hours."]}}